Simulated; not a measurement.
{"formula": "Ba4SeS3", "space_group": "Cmmm", "property": "electronic permittivity and Born charges", "method": {"name": "HSE06 perturbation theory, with the ions held, on the structure from r²SCAN+rVV10", "program": "dft", "known_error": "In our tests of HSE06 on 19 crystals without moments, the electronic permittivity was typically 2% from the measured one, and at worst 35% too low."}, "notes": ["The indices and the reflectance, at normal incidence, hold well below the gap and above the vibrations, and the polarisability is by Clausius and Mossotti's relation. A single permittivity is a mean over directions, and the single index and the reflectance follow from the mean electronic permittivity. The principal indices are listed lowest first, and the birefringence is their spread.", "Tensors have x along a and y in the plane of a and b, and a Born tensor is that of the atom at its site's listed position, with a row for each direction of the field. An element's sites are numbered in the structure's order.", "The structure's stability wasn't tested in HSE06.", "The remaining notes are on the crystal's structure and ground state.", "The gap in r²SCAN+rVV10 is typically 20 to 30% too narrow, by our tests."], "values": {"electronic_permittivity": 4.4, "refractive_index": 2.1, "principal_refractive_indices": [2.096, 2.097, 2.097], "birefringence": 0.001, "reflectance_below_the_gap": 0.125, "electronic_polarisability_Å3_per_formula_unit": 34.0, "electronic_permittivity_tensor": [[4.4, 0, 0], [0, 4.4, 0], [0, 0, 4.4]], "born_charges_e": [{"site": "Ba1", "mean": 2.55, "tensor": [[2.56, 0, 0], [0, 2.53, 0], [0, 0, 2.56]]}, {"site": "Ba2", "mean": 2.56, "tensor": [[2.55, 0, 0], [0, 2.58, 0], [0, 0, 2.54]]}, {"site": "Se", "mean": -2.45, "tensor": [[-2.45, 0, 0], [0, -2.43, 0], [0, 0, -2.47]]}, {"site": "S1", "mean": -2.61, "tensor": [[-2.63, 0, 0], [0, -2.59, 0], [0, 0, -2.61]]}, {"site": "S2", "mean": -2.58, "tensor": [[-2.57, 0.02, 0], [0.02, -2.6, 0], [0, 0, -2.57]]}]}, "structure": {"cell": {"a": 9.118, "b": 12.894, "c": 4.558}, "sites": [["Ba", "4g", 0.2446, 0, 0], ["Ba", "4j", 0, 0.2473, 0.5], ["Se", "2c", 0.5, 0, 0.5], ["S", "2d", 0, 0, 0.5], ["S", "4e", 0.25, 0.25, 0]], "relaxed_in": "r²SCAN+rVV10", "starting_structure": "a calculated one from the Alexandria database"}, "ground_state": {"method": "r²SCAN+rVV10", "program": "dft", "energy_above_hull_meV_per_atom": 5, "magnetic_order": "none"}, "run_times": {"this_property": ["HSE06 single point (8 atoms, 16 k-points): 11 s on 16 vCPUs (AMD EPYC).", "HSE06 DFPT permittivity and Born charges with their ground state (8 atoms, 16 k-points, further k-points of its own for the field's response): 93 s on 16 vCPUs (AMD EPYC).", "Together these used 28 vCPU-minutes."]}}